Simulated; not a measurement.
{"formula": "Sc2Pd9Ag", "space_group": "P4/mmm", "property": "plasma frequency and Fermi velocity", "method": {"name": "r²SCAN", "program": "The DFT code and BoltzTraP2 26.3.1", "known_error": "In our tests on 28 metals, its plasma frequencies missed the measured ones by 13% in the median and were mostly too high, most of all in the magnets Fe and FeSn, at 1.7 and 2.6 times the measured."}, "notes": ["BoltzTraP2 interpolated the bands from 4608 irreducible k-points. The sums over the Fermi surface are at 300 K, without spin–orbit coupling. The plasma frequency is Drude's, unscreened. All electrons are taken to have one mean free path λ, which isn't calculated. Correlations that make electrons heavier are left out."], "structure": {"cell": {"a": 3.965, "c": 11.937}, "sites": [["Sc", "2g", 0, 0, 0.3315], ["Pd", "1c", 0.5, 0.5, 0], ["Pd", "2e", 0, 0.5, 0.5], ["Pd", "2h", 0.5, 0.5, 0.3347], ["Pd", "4i", 0, 0.5, 0.1687], ["Ag", "1a", 0, 0, 0]], "relaxed_in": "r²SCAN", "starting_structure": "a calculated one from the Alexandria database"}, "values": {"plasma_frequency_eV": 3.91, "rms_fermi_velocity_1e5_m_per_s": 3.3, "resistivity_times_mean_free_path_1e-16_ohm_m2": 12.7, "lowest_plasma_frequency_eV": 3.4, "highest_plasma_frequency_eV": 4.14, "resistivity_times_mean_free_path_along_best_axis_1e-16_ohm_m2": 12.0, "resistivity_times_mean_free_path_along_worst_axis_1e-16_ohm_m2": 14.4}, "ground_state": {"method": "r²SCAN", "program": "dft", "energy_above_hull_meV_per_atom": 18, "magnetic_order": "none"}, "notes_on_the_results": {"notes": ["The plasma frequency is 4.14 eV in the ab plane and 3.40 along c, with a root mean square of 3.91. On their own k-mesh, these sums have 0.84 states per eV and atom at the Fermi level.", "The resistivity times λ is 12.0 × 10⁻¹⁶ Ω m² in the ab plane and 14.4 along c, with a harmonic mean of 12.7."]}, "run_times": {"this_property": ["r²SCAN single point with band energies (12 atoms, 256 k-points, bands at 56 k-points): 25 s on 4 vCPUs (AMD EPYC).", "r²SCAN single point with band energies, 18 runs (12 atoms, 256 k-points): from 13 s (bands at 126 k-points) to 30 s (bands at 320 k-points) on 16 vCPUs (AMD EPYC), summing to 7.4 min.", "BoltzTraP2, band interpolation and Boltzmann transport, 5 runs (12 atoms, 9 bands): from 7 s (56 irreducible k-points) to 25 s (1,791 irreducible k-points) on 4 vCPUs, summing to 58 s.", "BoltzTraP2, band interpolation and Boltzmann transport (12 atoms, 9 bands, 4,608 irreducible k-points): 1.7 min on 32 vCPUs (AMD EPYC).", "Together these used 3.0 vCPU-hours."]}}